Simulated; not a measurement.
{"material": "amorphous Hf₇₁Mg₁₆Ti₁₃ oxide", "family": "amorphous high-κ oxides", "design": {"base": "Hf", "second": "Mg", "second_percent": 16, "third": "Ti", "third_percent": 13, "fourth": null, "fourth_percent": 0, "nitrogen": 0}, "nominal_atomic_percent": {"Hf": 25.0, "Mg": 5.63, "O": 64.79, "Ti": 4.58}, "method": "One cell of this glass, which learned potentials quenched from the melt and DFT then relaxed. One cell's values scatter about the glass's. Springs kept the hot anions from pairing. So fast a quench leaves more disorder than a real glass has, and the composition may really crystallise or unmix. VASP then calculated the cells in r²SCAN+rVV10 at one k-point, without spin. A cell counts as relaxed if no force is over 0.15 eV/Å. A learned potential proposes how the ions follow a strain or a field, and directions in which it slides are pinned. That can leave one cell's modulus a fifth too high. The moduli are Voigt's averages, an upper bound. Neighbours are counted within 1.32 times the cation's usual distance to its three nearest anions, and their means are over the cations. The mean bond length averages each kind of bond's median. The formation energy is from the elements' crystals and molecules, whose runs had their own cutoff and k-meshes, with no correction. The electrons' responses are plain r²SCAN's. The spectrum is of independent electrons on a finer mesh, with the empty bands raised by HSE06's shift. Tauc's line is fitted where α is 30,000 to 200,000 per cm, and no gap is given where it ends well below the cells' lowest transitions. The index is at 633 nm, from ε∞ in a finite field, with that spectrum's dispersion.", "check_against_measurements": {"summary": "Against measurements on dense films and bulk glasses of oxides and oxynitrides, this method's mean error, and its root-mean-square error in a change, were: density 1% low and 5% (45 cases); Young's modulus 18% low and 21% (29 cases); index 1% high and 3% (34 cases); dielectric constant κ 3% low and 37% (76 cases); Tauc gap 13% low and 23% (31 cases, and 1 with no value). Over amorphous materials of all sorts, they were 1% high and 2% for 50 bond lengths, and 1% high and 13% for 53 coordination numbers. No formation energy or thermal conductivity was compared.", "properties": {"density": {"bar": "met", "least_change_taken_as_resolved": "12%"}, "Young's modulus": {"bar": "missed, with an error in a change of 21% (23% among films), against a bar of 11% and 64% for predicting no change", "least_change_taken_as_resolved": "26%"}, "refractive index": {"bar": "missed, with an error in a change of 4.1% among films, against a bar of 3.5% and 19% for predicting no change", "least_change_taken_as_resolved": "7%"}, "dielectric constant κ": {"bar": "missed, with an error in a change of 37% (45% among films), against a bar of 15% and 90% for predicting no change", "least_change_taken_as_resolved": "57%"}, "Tauc gap": {"bar": "missed, with an error in a change of 23%, against a bar of 9% and 39% for predicting no change", "least_change_taken_as_resolved": "26%"}, "mean bond length": {"bar": "missed, with an error in a change of 2.7% among films, against a bar of 2% and 22% for predicting no change", "least_change_taken_as_resolved": "4%"}, "mean coordination number": {"bar": "missed, with an error in a change of 13% (15% among films), against a bar of 10% and 69% for predicting no change", "least_change_taken_as_resolved": "17%"}}}, "atoms_in_the_cell": {"Hf": 25, "Mg": 6, "O": 66, "Ti": 5}, "density_g_per_cm3": 8.161, "youngs_modulus_gpa": 149.636, "mean_coordination": 6.306, "mean_bond_length_angstrom": 2.093, "formation_energy_ev_per_atom": -3.58, "static_dielectric_constant": 19.791, "refractive_index": 2.101, "tauc_gap_ev": 4.245, "bulk_modulus_gpa": 121.15, "shear_modulus_gpa": 57.813, "electronic_dielectric_constant": 4.271, "hse06_gap_between_levels_at_gamma_ev": 4.29, "failures": [], "structure_from_the_learned_potential": {"cubic_cell_side_angstrom": 10.641, "positions_angstrom": {"Hf": [[4.64, 7.259, 1.277], [4.368, 8.375, 6.137], [4.676, 5.199, 6.267], [7.271, 7.409, 4.453], [7.952, 8.579, 1.328], [3.87, 4.426, 2.683], [2.274, 7.003, 3.864], [10.41, 5.944, 6.283], [9.807, 0.562, 10.387], [9.059, 3.723, 8.891], [7.325, 9.413, 8.582], [1.219, 4.256, 0.712], [3.258, 9.998, 2.792], [4.524, 0.816, 7.956], [1.958, 3.263, 7.471], [2.863, 1.734, 10.484], [1.804, 9.774, 8.256], [5.033, 2.345, 4.938], [7.339, 0.101, 5.41], [0.705, 8.095, 1.032], [6.936, 1.671, 2.136], [2.241, 0.535, 5.367], [10.307, 8.868, 4.524], [10.01, 1.023, 6.768], [6.929, 4.926, 2.222]], "Mg": [[9.582, 7.054, 9.427], [4.261, 4.74, 9.561], [0.68, 0.955, 2.133], [4.689, 7.776, 8.975], [0.865, 3.794, 4.346], [1.937, 6.725, 9.075]], "O": [[8.437, 1.868, 9.481], [7.168, 5.437, 4.158], [5.488, 5.95, 8.387], [8.999, 7.491, 5.462], [0.471, 7.773, 3.04], [0.181, 6.149, 8.21], [3.215, 8.904, 4.527], [1.241, 10.437, 3.712], [3.381, 10.205, 6.77], [8.521, 4.94, 6.969], [2.116, 3.725, 9.596], [3.418, 4.673, 7.706], [8.831, 5.121, 1.859], [9.33, 10.638, 4.959], [0.39, 3.062, 2.493], [8.279, 5.551, 9.548], [8.466, 2.215, 5.931], [2.582, 0.54, 1.443], [5.472, 9.157, 7.758], [0.804, 9.996, 6.388], [7.163, 3.264, 0.766], [4.856, 9.313, 1.825], [5.976, 6.834, 6.067], [2.673, 8.091, 1.94], [9.732, 4.589, 4.783], [1.28, 4.613, 6.12], [4.196, 6.411, 3.071], [0.901, 7.388, 5.42], [8.996, 1.516, 1.536], [3.803, 10.378, 9.765], [6.698, 7.124, 2.169], [3.465, 6.625, 5.562], [0.85, 1.654, 0.146], [8.262, 10.478, 7.246], [6.934, 3.677, 8.641], [2.367, 1.225, 8.462], [1.891, 5.131, 3.051], [6.161, 3.798, 5.864], [3.813, 4.032, 4.699], [3.018, 8.02, 7.858], [4.624, 2.54, 9.271], [3.683, 6.705, 10.246], [10.014, 3.79, 0.04], [8.57, 9.554, 10.112], [6.07, 8.444, 10.407], [10.526, 2.839, 7.837], [6.431, 1.089, 3.956], [1.082, 8.515, 9.656], [6.244, 0.505, 9.285], [10.598, 0.15, 8.569], [8.042, 7.598, 8.128], [7.071, 10.445, 1.337], [8.502, 8.723, 3.276], [6.202, 9.108, 5.029], [5.534, 3.283, 2.972], [3.508, 2.136, 6.452], [8.023, 3.153, 3.279], [10.54, 9.958, 1.224], [2.988, 3.318, 1.264], [0.935, 2.005, 5.644], [5.845, 1.072, 6.444], [3.704, 0.972, 4.015], [9.459, 7.486, 0.682], [1.151, 6.15, 0.315], [5.158, 5.18, 1.078], [5.219, 1.422, 0.887]], "Ti": [[9.329, 3.372, 1.85], [5.386, 10.33, 0.311], [6.539, 2.415, 9.807], [8.117, 3.86, 5.201], [7.286, 5.911, 8.084]]}}, "structure_relaxed_by_dft": {"cubic_cell_side_angstrom": 10.63, "positions_angstrom": {"Hf": [[4.618, 7.253, 1.287], [4.364, 8.363, 6.138], [4.672, 5.185, 6.24], [7.259, 7.405, 4.436], [7.924, 8.593, 1.332], [3.859, 4.419, 2.685], [2.27, 6.987, 3.886], [10.394, 5.928, 6.272], [9.813, 0.593, 10.382], [9.048, 3.742, 8.865], [7.32, 9.417, 8.593], [1.206, 4.217, 0.684], [3.212, 9.966, 2.786], [4.531, 0.819, 7.943], [1.961, 3.248, 7.454], [2.888, 1.743, 10.474], [1.819, 9.761, 8.262], [5.027, 2.319, 4.923], [7.343, 0.097, 5.409], [0.696, 8.064, 1.029], [6.902, 1.686, 2.128], [2.25, 0.525, 5.368], [10.293, 8.855, 4.528], [10.005, 1.012, 6.778], [6.917, 4.926, 2.219]], "Mg": [[9.582, 7.047, 9.419], [4.273, 4.744, 9.538], [0.695, 0.967, 2.129], [4.691, 7.774, 8.974], [0.859, 3.781, 4.345], [1.941, 6.707, 9.064]], "O": [[8.426, 1.876, 9.453], [7.169, 5.43, 4.15], [5.482, 5.964, 8.365], [8.982, 7.473, 5.456], [0.473, 7.772, 3.044], [0.169, 6.095, 8.213], [3.209, 8.894, 4.536], [1.242, 10.419, 3.701], [3.391, 10.187, 6.771], [8.516, 4.935, 6.959], [2.117, 3.716, 9.571], [3.436, 4.644, 7.692], [8.826, 5.125, 1.862], [9.333, 0.001, 4.965], [0.387, 3.063, 2.486], [8.267, 5.561, 9.528], [8.458, 2.209, 5.927], [2.596, 0.547, 1.434], [5.483, 9.143, 7.751], [0.811, 9.995, 6.389], [7.136, 3.278, 0.749], [4.823, 9.3, 1.814], [5.974, 6.813, 6.046], [2.663, 8.06, 1.941], [9.721, 4.584, 4.778], [1.281, 4.607, 6.11], [4.196, 6.401, 3.089], [0.895, 7.384, 5.43], [8.961, 1.519, 1.525], [3.791, 10.356, 9.74], [6.677, 7.127, 2.174], [3.453, 6.614, 5.572], [0.861, 1.699, 0.161], [8.264, 10.478, 7.252], [6.922, 3.688, 8.619], [2.374, 1.225, 8.452], [1.896, 5.123, 3.072], [6.161, 3.779, 5.839], [3.808, 4.016, 4.699], [3.028, 8.003, 7.856], [4.619, 2.542, 9.253], [3.68, 6.698, 10.235], [9.982, 3.781, 0.028], [8.55, 9.594, 10.135], [6.073, 8.448, 10.394], [10.518, 2.828, 7.835], [6.449, 1.088, 3.952], [1.081, 8.482, 9.639], [6.23, 0.502, 9.278], [10.613, 0.142, 8.579], [8.054, 7.609, 8.127], [7.024, 10.441, 1.362], [8.494, 8.728, 3.276], [6.196, 9.097, 5.029], [5.521, 3.266, 2.966], [3.507, 2.113, 6.433], [8.004, 3.157, 3.265], [10.573, 9.96, 1.2], [2.985, 3.31, 1.26], [0.943, 2.001, 5.646], [5.852, 1.065, 6.434], [3.712, 0.946, 4.003], [9.429, 7.503, 0.678], [1.135, 6.127, 0.313], [5.136, 5.177, 1.084], [5.194, 1.433, 0.874]], "Ti": [[9.316, 3.376, 1.854], [5.364, 10.322, 0.32], [6.546, 2.418, 9.777], [8.1, 3.846, 5.192], [7.279, 5.935, 8.059]]}}, "run_times": ["melt and quench on the learned potential PET-MAD-S 1.6 (with VASP's single points, to correct its pressure), 6 runs (99 to 102 atoms): 3,311 to 8,862 s each on 4 vCPUs (AMD EPYC, Intel Xeon).", "r²SCAN+rVV10 relaxation in VASP, 6 runs (99 to 102 atoms): 427 to 1,052 s each on 16 vCPUs (AMD EPYC, Intel Xeon).", "r²SCAN response to a field in VASP, 4 runs (99 to 102 atoms): 798 to 1,708 s each on 16 vCPUs (AMD EPYC, Intel Xeon).", "r²SCAN+rVV10 force constants in VASP, 4 runs (99 to 102 atoms): 772 to 1,801 s each on 16 vCPUs (AMD EPYC).", "r²SCAN+rVV10 elastic constants in VASP, 6 runs (99 to 102 atoms): 971 to 6,017 s each on 16 vCPUs (AMD EPYC, Intel Xeon).", "HSE06 levels in VASP, 4 runs (99 to 102 atoms): 293 to 337 s each on 16 vCPUs (AMD EPYC).", "r²SCAN optical spectrum in VASP, 4 runs (99 to 102 atoms): 707 to 1,255 s each on 16 vCPUs (AMD EPYC, Intel Xeon)."]}